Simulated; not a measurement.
{"step": "Mo(C6H6)2* → Mo(C6H6)* + C6H6*", "abbreviations": {"C6H6": "benzene, C6H6"}, "face": "Mo(111)", "about": "Part of a network of reactions for the thermal atomic layer deposition of Mo on itself. The slab was cut from the crystal at rev-vdW-DF2's lattice (a = 3.149 Å), and is 9.7 Å thick, with its lowest 50% of atoms held. In rev-vdW-DF2 its surface energy is 8% above that of the lowest face that was tried, (110). In rev-vdW-DF2's tests of this slab with Cl, CO and an adatom, a finer k-mesh than the energies' moved an energy of adsorption by up to 0.03 eV (1.5%), a wider cell (where the site was the same) by 0.010 eV (0.6%), and more held layers by 0.06 eV (3.7%), where the percentages are of those energies' mean size.", "method": "Plane-wave PAW DFT in our DFT code. rev-vdW-DF2 made the structures and vibrations, from starts that learned potentials proposed, and r²SCAN+rVV10, optB88-vdW and RPBE are single points on those structures. optB88-vdW is close kin to rev-vdW-DF2, so their agreement shows little, and RPBE has no dispersion, so it binds large fragments too weakly. A star marks what is adsorbed. Each fragment is alone in its cell on a clean face, where a film that grows is crowded and rough. Energies are electronic, with no zero-point energy unless they say so. The slab is Mo108, with its lowest 54 atoms held, in a cell of 1.55 nm² by 30 Å, with a dipole correction. Its k-mesh is 2×2 shifted for structures and 2×2 shifted for energies, which are extrapolated from a Gaussian smearing of 0.2 eV. Each energy had a search for lower electronic states. rev-vdW-DF2's also tested for a magnet, and the other methods have spin only where it found one. Wavenumbers are with the slab held still, so by the reduced mass the stretch of a bond to one of its atoms is too low, by up to about half where that atom is much the lighter. Reactants and products are each at their lowest found, and apart, from runs that aren't among those timed here. For a metal complex that any cycle doses, a whole silane, H2, O2, O3 and N2O, that is only among the forms in which it lands from the gas. Free molecules and solids were relaxed in rev-vdW-DF2 too, in cells and meshes of their own, and each method has one cutoff for them and the slab. Atoms count as bonded within 1.22 times the sum of their covalent radii plus 0.1 Å, and hollows of different stacking aren't told apart.", "search": "The learned potential PET-MAD began 32 scans, and refined the lowest, which it also tried at 24 other places. Another learned potential climbed from 32 copies of the lowest tops. DFT tried 1 of the lowest paths, and a lower one may exist. Moves between sites and conformers are taken to be faster than the step. One calculator jumped between all these structures, which is the likely cause of any warning on its trajectory's energy.", "known_errors": ["Against 15 barriers of small molecules on Ru, Rh, Ir and NiAl, derived from measurements (three are those of functionals that match molecular beams, one of them RPBE), the mean absolute error was 0.41 eV (46% of the mean size) in rev-vdW-DF2, 0.50 (55%) in r²SCAN+rVV10, 0.35 (39%) in optB88-vdW and 0.16 (18%) in RPBE. On average rev-vdW-DF2 put the 7 from the gas 0.56 eV (77%) too low, the 5 splittings on the surface 0.29 eV (31%) too low and the 3 recombinations 0.28 eV (22%) too high. In rev-vdW-DF2, 29 differences between them of over 0.2 eV (0.87 on average) were 58% off, and 86% had the right sign. So rev-vdW-DF2 missed our pass mark (0.2 eV and 25%, with differences under 50% off and 85% right in sign). RPBE met it. Trends between faces are barely tested. No measured case had a halogen, a precursor or a large ligand, or was on Mo or a silicide.", "In all 26 whole reactions that were checked against tabulated enthalpies (of metal halides, carbonyls and RuO₄), all four methods put the way from the gaseous precursor to the film too far uphill, by a mean 1.6 to 1.9 eV a molecule (47% to 57% of the mean size). Their spread doesn't show this error, and how it's shared among the steps is unknown.", "A random 162 steps were searched again on PET-MAD alone, about three times as hard and from another seed. In rev-vdW-DF2 its top was over 0.1 eV lower (about 14% of a typical barrier) in 24, and that much higher in 11. Only 10 of the lower ones were converged saddles that lead to the products, and those were at most 0.5 eV lower.", "As a test of the program alone, VASP made r²SCAN+rVV10 single points on the same structures for 1099 steps of smaller fragments without spin. Its barriers differed from our DFT code's by a mean 0.004 eV (0.6% of their mean size), and by at most 0.03."], "outcome": "On the lowest proposed path DFT couldn't converge this step's saddle, so the barrier is only an estimate, which may be too high or too low. The top is no stationary point: DFT relaxed it with its reacting coordinates held where PET-MAD's path was highest, and with springs on any other bond within the adsorbate that was about to part. Its distances from the slab were held too, as a first relaxation slid away from that point or was otherwise unsound. ", "reaction_energy_eV": {"rev-vdW-DF2": -4.2, "r²SCAN+rVV10": -4.49, "optB88-vdW": -4.08, "RPBE": -3.66, "range": "0.83 eV, 20% of their mean size (0.41 eV without RPBE)", "signs": "agree"}, "in_rev-vdW-DF2": {"apart": {"Mo(C6H6)2*": "C to 2 Mo (×2); H to 1 Mo; C to 1 Mo (×2)", "Mo(C6H6)*": "Mo to 7 Mo", "C6H6*": "C to 1 Mo (×6)"}, "at_the_top": {"bonds_to_the_slab_Å": {"C14–Mo(s)": [2.25, 2.35], "C16–Mo(s)": [2.62], "C20–Mo(s)": [2.4], "C22–Mo(s)": [2.43], "C24–Mo(s)": [2.25, 2.42], "H25–Mo(s)": [2.16]}, "own_bonds_Å": {"Mo1–C2": 2.33, "Mo1–C4": 2.29, "C2–C4": 1.42, "Mo1–C6": 2.23, "C4–C6": 1.44, "Mo1–C8": 2.2, "C6–C8": 1.43, "Mo1–C10": 2.15, "C8–C10": 1.43, "Mo1–C12": 2.18, "C2–C12": 1.43, "C10–C12": 1.44, "Mo1–C14": 2.26, "Mo1–H15": 2.15, "C14–H15": 1.15, "Mo1–C16": 2.14, "C14–C16": 1.5, "C16–C18": 1.43, "C18–C20": 1.42, "C20–C22": 1.42, "C14–C24": 1.5, "C22–C24": 1.47}, "bader_charge_e": -0.89, "bader_charges_e": {"Mo1": 1.06, "C2": -0.12, "C4": -0.14, "C6": -0.14, "C8": -0.11, "C10": -0.15, "C12": -0.16, "C14": -0.46, "C16": -0.24, "C18": -0.09, "C20": -0.17, "C22": -0.15, "C24": -0.32}, "work_function_eV": {"clean": 4.27, "with_it": 3.8}, "d_band_centre_of_the_bonded_atoms_when_clean_eV": -0.12, "moment_of_the_cell_μB": 0.48, "largest_move_of_a_slab_atom_Å": 0.15, "wavenumbers_cm-1": "97i 20 29 59 66 79 105 125 150 175 249 308 372 373 386 396 431 445 483 521 533 554 581 594 601 696 723 737 762 763 787 798 800 818 827 848 875 879 920 941 945 966 971 983 985 1035 1086 1090 1109 1110 1124 1207 1224 1292 1315 1330 1359 1385 1398 1405 1414 1421 1444 2496 2525 2708 3039 3042 3060 3064 3073 3081 3082 3098 3110"}}, "notes": ["Mo(C6H6)2* is taken as it lands from the gas, with no full bond from its Mo to the slab. A form with one may be much lower, and may be the one in which it lands on another face.", "Whatever has over nine atoms other than H is in a wider cell than the rest. Each energy is taken against its own cell's clean slab.", "In RPBE the reactant lies above the free molecule at this structure, so that method's rates here mean little."], "run_times": ["a search for a fragment's poses with the learned potential PET-MAD (133 atoms): 1,644 s on 16 vCPUs (Intel Xeon).", "a search for a step's saddles with the learned potential PET-MAD (133 atoms): 2,764 s on 16 vCPUs (Intel Xeon).", "rev-vdW-DF2 search for a saddle and its ends in our DFT code, with the learned potential PET-MAD choosing the steps (133 atoms): 37,651 s on 16 vCPUs (AMD EPYC).", "rev-vdW-DF2 relaxation of a slab in our DFT code (108 atoms): 110 s on 16 vCPUs (AMD EPYC).", "rev-vdW-DF2 single point on a slab in our DFT code, with a search for lower electronic states, 3 runs (108 to 133 atoms): 114 to 1,089 s each on 16 vCPUs (AMD EPYC, Intel Xeon).", "r²SCAN+rVV10 single point on a slab in our DFT code, with a search for lower electronic states, 2 runs (108 to 133 atoms): 337 to 1,308 s each on 16 vCPUs (AMD EPYC).", "optB88-vdW single point on a slab in our DFT code, with a search for lower electronic states, 2 runs (108 to 133 atoms): 138 to 2,345 s each on 16 vCPUs (AMD EPYC, Intel Xeon).", "RPBE single point on a slab in our DFT code, with a search for lower electronic states, 2 runs (108 to 133 atoms): 93 to 530 s each on 16 vCPUs (AMD EPYC).", "searches for saddles and their ends with a learned potential, and not DFT (133 atoms): 22 s on one shared H100.", "rev-vdW-DF2 relaxation of a held top in our DFT code, with the learned potential PET-MAD choosing the steps (133 atoms): 1,071 s on 16 vCPUs (AMD EPYC).", "rev-vdW-DF2 force constants of an adsorbate by finite differences in our DFT code, 5 runs (133 atoms): 2,273 to 9,741 s each on 16 vCPUs (AMD EPYC, Intel Xeon)."]}